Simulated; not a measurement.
{"formula": "C12H12CoN4O4", "space_group": "C2/c", "property": "band gap and magnetic moments under pressure", "method": {"name": "r²SCAN+rVV10, from cells of slightly less and more volume with the shape and atoms relaxed, at 0 K", "program": "dft", "known_error": "In our tests of r²SCAN on nine mostly stiff crystals without moments, the gap's dE/d ln V was on average 1.0 eV from the measured one and its dE/dP 7 meV per GPa, though a soft crystal's error per GPa can be many times that, and those tests say nothing of a magnet's slopes."}, "notes": ["The remaining notes are on the crystal's structure and ground state.", "Without a U, the gap in r²SCAN+rVV10 of a compound with moments on an open d shell can be several times too narrow.", "r²SCAN+rVV10 can choose the wrong magnetic order, or give one to a crystal that really has none."], "values": {"gap_slope_with_pressure_meV_per_GPa": null, "gap_slope_with_log_volume_eV": null, "least_direct_gap_slope_with_log_volume_eV": null, "log_moment_slope_with_log_volume": null, "hydrostatic_bulk_modulus_GPa": null}, "structure": {"cell": {"a": 15.986, "b": 5.49, "c": 16.132, "beta": 116.48}, "sites": [["Co", "4e", 0, 0.1662, 0.25], ["C", "8f", 0.0008, 0.3328, 0.7026], ["C", "8f", 0.1549, 0.288, 0.5725], ["C", "8f", 0.1966, 0.0383, 0.3995], ["C", "8f", 0.2005, 0.3198, 0.2967], ["C", "8f", 0.2042, 0.1554, 0.655], ["C", "8f", 0.2082, 0.4489, 0.5473], ["O", "8f", 0.002, 0.1292, 0.6676], ["O", "8f", -0.0005, 0.4629, 0.3328], ["N", "8f", 0.0627, 0.2548, 0.5199], ["N", "8f", 0.1489, 0.1704, 0.3221], ["H", "8f", 0.0251, 0.1762, 0.5493], ["H", "8f", 0.0293, 0.3514, 0.4606], ["H", "8f", 0.1546, 0.0774, 0.9204], ["H", "8f", 0.1625, 0.4239, 0.2339], ["H", "8f", 0.1674, 0.0315, 0.6794], ["H", "8f", 0.1752, 0.4458, -0.016]], "relaxed_in": "r²SCAN+rVV10", "starting_structure": "a measured one from the Crystallography Open Database"}, "ground_state": {"method": "r²SCAN+rVV10", "program": "dft", "energy_above_hull_meV_per_atom": 161, "band_gap_eV": 1.76, "magnetic_order": "antiferromagnetic"}, "notes_on_the_results": {"notes": ["Under pressure the structure rearranges, with atoms moving by up to 0.16 Å, so the numbers that follow may be far off, and don't count as results. With 2% less and more volume (steps of 0.02 in ln V), and the shape and atoms relaxed, in the same magnetic order, the pressure changes by +0.33 and −0.28 GPa, which is a bulk modulus of 15.2 GPa. Each 1% of volume changes a by 0.37%, b by 0.12% and c by 0.59%, and the angles too. The r²SCAN+rVV10 gap changes by −3 meV when squeezed and by +1 meV when stretched, so dE/d ln V is 0.11 eV and dE/dP is −7.4 meV per GPa. The gap stays direct, so the least direct gap has nearly the same slope. The integral of the spin density's size, which is 0.09 μB per atom, changes by −0.03% when squeezed and by +0.05% when stretched, so d ln m/d ln V is 0.02."]}, "run_times": {"this_property": ["r²SCAN+rVV10 relaxation in a fixed cell, 11 runs (132 atoms, 40 k-points, spin-polarised): from 2.7 min (2 steps) to 13 min (8 steps) on 16 vCPUs, summing to 72 min.", "r²SCAN+rVV10 single point with band energies, 3 runs (132 atoms, 40 k-points, bands at 42 k-points, spin-polarised): 3.0 to 4.1 min each on 16 vCPUs (AMD EPYC), summing to 11 min.", "Together these used 22 vCPU-hours."]}}